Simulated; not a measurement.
{"formula": "Mg12Ga6Sn", "space_group": "R-3", "property": "plasma frequency and Fermi velocity", "method": {"name": "r²SCAN", "program": "The DFT code and BoltzTraP2 26.3.1", "known_error": "In our tests on 28 metals, its plasma frequencies missed the measured ones by 13% in the median and were mostly too high, most of all in the magnets Fe and FeSn, at 1.7 and 2.6 times the measured."}, "notes": ["BoltzTraP2 interpolated the bands from 6203 irreducible k-points. The sums over the Fermi surface are at 300 K, without spin–orbit coupling. The plasma frequency is Drude's, unscreened. All electrons are taken to have one mean free path λ, which isn't calculated. Correlations that make electrons heavier are left out."], "values": {"plasma_frequency_eV": 5.0, "rms_fermi_velocity_1e5_m_per_s": 7.31, "resistivity_times_mean_free_path_1e-16_ohm_m2": 15.4, "lowest_plasma_frequency_eV": 4.99, "highest_plasma_frequency_eV": 5.01, "resistivity_times_mean_free_path_along_best_axis_1e-16_ohm_m2": 15.1, "resistivity_times_mean_free_path_along_worst_axis_1e-16_ohm_m2": 15.6}, "structure": {"cell": {"a": 13.224, "c": 7.549}, "sites": [["Mg", "18f", 0.0031, 0.1384, 0.661], ["Mg", "18f", 0.0626, 0.5643, 0.6713], ["Ga", "18f", 0.0233, 0.274, 0.3332], ["Sn", "3a", 0, 0, 0]], "relaxed_in": "r²SCAN", "starting_structure": "a calculated one from the Alexandria database"}, "ground_state": {"method": "r²SCAN", "program": "dft", "energy_above_hull_meV_per_atom": 93, "magnetic_order": "none"}, "notes_on_the_results": {"notes": ["The plasma frequency is 5.01 eV in the ab plane and 4.99 along c, with a root mean square of 5.00. On their own k-mesh, these sums have 0.36 states per eV and atom at the Fermi level.", "The resistivity times λ is 15.6 × 10⁻¹⁶ Ω m² in the ab plane and 15.1 along c, with a harmonic mean of 15.4."]}, "run_times": {"this_property": ["r²SCAN single point with band energies, 15 runs (19 atoms, 135 k-points): from 19 s (bands at 294 k-points) to 2.6 min (bands at 1,550 k-points) on 16 vCPUs, summing to 15 min.", "BoltzTraP2, band interpolation and Boltzmann transport, 5 runs (19 atoms, 9 bands): from 5 s (40 irreducible k-points) to 46 s (2,314 irreducible k-points) on 4 vCPUs (AMD EPYC), summing to 85 s.", "BoltzTraP2, band interpolation and Boltzmann transport (19 atoms, 9 bands, 6,203 irreducible k-points): 2.2 min on 32 vCPUs (AMD EPYC).", "Together these used 5.4 vCPU-hours."]}}